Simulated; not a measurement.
{"formula": "IrAuSn2", "space_group": "P-3m1", "property": "phonon-limited electrical resistivity", "method": {"name": "Harmonic phonons and their coupling to the electrons by linear response in PBEsol, with spin–orbit coupling, and then the Boltzmann equation, whose result our own script scales to the converged plasma energy", "program": "dft", "known_error": "In our tests on 16 heavy metals it gave 0.6 to 1.3 times the measured resistivities, and typically 0.85 times."}, "notes": ["The mesh of phonons stands for a supercell 13 Å wide. The electrons' smearing of 0.4 eV, with which the phonons were calculated, can hide a weak charge-density wave. For the sums over the Fermi surface, the phonons and their coupling were interpolated onto a much denser mesh.", "The resistivity that is given without an axis is the inverse of the conductivity's mean over directions, the mean free path is a mean too, and the plasma energy a root mean square.", "The wire is a square one along the best of three directions at right angles, whose walls scatter every electron diffusely. Wires in other directions may differ: in our two tests on cubic metals, they gave up to 7% more in NiAl, and about twice as much in ReO₃.", "In our tests on 19 superconductors, which were without spin–orbit coupling, λ in PBEsol missed the value inferred from experiment by a factor of 1.4 on average.", "It's in PBEsol since we don't run r²SCAN's linear response with spin–orbit coupling."], "caution": "Some of these results are doubtful; see the notes after them.", "structure": {"cell": {"a": 4.194, "c": 5.506}, "sites": [["Ir", "1a", 0, 0, 0], ["Au", "1b", 0, 0, 0.5], ["Sn", "2d", "1/3", "2/3", 0.2186]], "relaxed_in": "r²SCAN", "starting_structure": "a calculated one from the Open Quantum Materials Database"}, "values": {"resistivity_300K_microohm_cm": 15, "resistivity_by_axis_300K_microohm_cm": {"a": 11, "c": 36}, "resistivity_rise_300K_percent_per_K": 0.34, "resistivity_77K_microohm_cm": 3.1, "resistivity_of_8nm_wire_along_best_of_three_axes_300K_microohm_cm": 20, "current_weighted_mean_free_path_300K_nm": 8.0, "drude_lifetime_300K_fs": 8.8, "electronic_thermal_conductivity_by_wiedemann_franz_300K_W_per_m_K": 50, "plasma_energy_eV": 6.2, "plasma_energy_by_axis_eV": {"a": 6.9, "c": 4.2}, "root_mean_square_fermi_speed_1e6_m_per_s": 0.85, "states_of_both_spins_at_fermi_level_per_eV_per_atom": 0.41, "electron_phonon_coupling_lambda": 0.47, "transport_electron_phonon_coupling": 0.47, "phonon_energy_below_which_half_of_the_transport_coupling_lies_meV": 7.8, "phonon_energy_below_which_half_of_the_resistivity_at_77K_lies_meV": 7.4}, "ground_state": {"method": "r²SCAN", "program": "dft", "energy_above_hull_meV_per_atom": 4, "magnetic_order": "none"}, "notes_on_the_results": {"notes": ["The values aren't for the structure given, but for the one to which it relaxes again in PBEsol without spin–orbit coupling, where its volume is 1.6% smaller.", "In μΩ cm, the resistivity is 1207 times the transport coupling, λ_tr, over the square of the plasma energy in eV, times 0.98 for how fully 300 K excites the phonons, and times 0.99 for the rest: the current favours the states that scatter least, and the bands change within kT of the Fermi level. The rise with temperature and the value at 77 K are by Ziman's formula, which at 77 K lay 10 to 80% above the full Boltzmann equation in our tests.", "The mean free path isn't scaled to the converged plasma energy, and its convergence with the mesh for the Fermi surface wasn't checked. With an eighth of the points on the mesh for the Fermi surface, the resistivity comes out within 1%, and the wire's differs by under 1%. The full mesh's density of states is within 3% of the converged one. The phonons' own mesh wasn't refined. At q = (0.5, 0, 0) and q = (0.5, 0, 0.5) in the reciprocal axes of the cell that is given, where a distortion would double the primitive cell, the phonons are merely interpolated, so an instability there could be missed."]}, "run_times": {"this_property": ["PBEsol single point (4 atoms, 144 k-points): 2 s on 4 vCPUs (Intel Xeon).", "PBEsol relaxation (4 atoms, 525 k-points, 5 steps): 10 s on 4 vCPUs (Intel Xeon).", "PBEsol relaxation (4 atoms, 2,916 k-points, 6 steps): 12 s on 16 vCPUs (Intel Xeon).", "PBEsol+SOC DFPT electron–phonon coupling with its ground state, Boltzmann resistivity and Eliashberg equations (4 atoms, 486 k-points, 18-point q-mesh, 9,216-point fine k- and q-mesh): 70 min on 60 vCPUs (Intel Xeon).", "Together these used 71 vCPU-hours."]}}